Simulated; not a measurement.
{"formula": "Ni2Ga3", "space_group": "P-3m1", "property": "optical response and colour of a metal", "method": {"name": "r²SCAN", "program": "dft", "known_error": "In our tests on 21 metals, its reflectance near 633 nm missed the measured one by 4 percentage points in the median, but by 19 to 28 in copper, TiN and AuAl₂, and in an earlier test by 38 in VN."}, "notes": ["The spectrum is that of independent particles, without local fields or spin–orbit coupling. The free electrons' damping isn't calculated, but taken as 0.1 eV. The transitions between bands are smeared by 0.1 eV, and their lifetimes, which would smooth peaks and dips, are left out.", "A reflectance is a flat surface's at normal incidence, and the colour is that of its mirror reflection in daylight. They and ε are means over polarisations. The film is free-standing and has that mean ε, and the sunlight is AM1.5G. The sphere is far smaller than the wavelength, and a value for a range is a mean over photon energy.", "The lowest plasmon is taken as the first energy at which ε₁ rises through zero with an ε₂ under 2, or under 5 if that zero is sharp. The strongest peak of energy loss can lie far higher. Over 8 eV ε₁ often grazes zero, so the plasmon can be many eV wide, and another zero could have counted. Its energy hasn't been tested against measurement."], "values": {"unscreened_plasma_energy_of_free_electrons_eV": 5.54, "least_unscreened_plasma_energy_over_polarisations_eV": 4.62, "polarisation_of_plasmon_and_onset": "across c", "lowest_plasmon_eV": 14.99, "interband_onset_eV": null, "reflectance_percent": {"450 nm": 49, "550 nm": 48, "633 nm": 48, "650 nm": 48}, "permittivity_at_633_nm": {"ε1": 3.9, "ε2": 17}, "interband_ε2": {"0.5 eV": 28, "0.75 eV": 11, "1 eV": 9.7, "1.25 eV": 19, "1.5 eV": 15, "2 eV": 17, "3 eV": 13, "5 eV": 12}, "colour_CIELAB": {"L*": 75, "a*": -1, "b*": 0, "C*": 1}, "sunlight_absorbed_by_an_opaque_piece_percent": 45, "daylight_through_a_10_nm_film_percent": 25, "width_of_hyperbolic_range_eV": 0.0, "absorption_of_a_small_sphere_in_water_um2_per_um3": {"400 to 700 nm": 15, "700 to 1350 nm": 7.4}, "mean_interband_ε2_from_800_to_2500_nm": 15}, "structure": {"cell": {"a": 4.024, "c": 4.846}, "sites": [["Ni", "2d", "1/3", "2/3", 0.1419], ["Ga", "1a", 0, 0, 0], ["Ga", "2d", "1/3", "2/3", 0.6406]], "relaxed_in": "r²SCAN", "starting_structure": "a measured one from the Crystallography Open Database"}, "ground_state": {"method": "r²SCAN", "program": "dft", "energy_above_hull_meV_per_atom": 0, "magnetic_order": "none"}, "notes_on_the_results": {"notes": ["The free electrons' plasma energy is 5.54 eV (5.9 across c and 4.6 along c). The plasmon is given for light polarised across c, where the crystal conducts best. That polarisation's ε₁ first rises through zero at 1.65 eV, but with an ε₂ of 15 that is too damped to count as a plasmon. The lowest zero that is sharp, or has little loss, is the plasmon at 14.99 eV.", "Up to 8 eV, the mean ε₂ of the transitions between bands has local peaks of 18 at 2.4 eV and 16 at 4.2 eV. For light polarised across c, the ε₂ of the transitions between bands is already over 1 at 0.3 eV, the lowest energy that is looked at, so no onset is given. A clear window, in which it stays under 1 just above the plasmon, is looked for only where the plasmon lies under 5 eV.", "At 633 nm, depending on the polarisation, it reflects 47% across c and 51% along c, a contrast of 4 points.", "Between 0.5 and 5 eV, a small sphere of it in water absorbs with its most prominent peak at 3.67 eV, where its cross-section for each volume is 30 μm² per μm³ and ε is 1.5 + 11i for the polarisation that absorbs most. By 5 eV that cross-section has risen further, to 44. The sphere's plasmon needs ε₁ near −3.5 and a small ε₂.", "From 0.96 eV to 1.64 eV, ε₁ is negative for one polarisation and positive for another, and that is the widest of several such stretches. But to count as hyperbolic it has to be larger in size than ε₂ in both, and no such range is 0.05 eV wide. Within that stretch it comes nearest at 1.11 eV, where ε is −5.2 + 15i across c and 5.9 + 17i along c."]}, "run_times": {"this_property": ["r²SCAN single point with independent-particle optics (5 atoms, 972 k-points, 32 empty bands): 8.1 min on 4 vCPUs (AMD EPYC)."]}}